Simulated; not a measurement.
{"formula": "LiNiUS3", "space_group": "P2_1/m", "property": "magnetic ground state among collinear orders", "method": {"name": "r²SCAN", "program": "dft", "known_error": "On compounds of Ce, Yb and the actinides in our tests, it told rightly whether a magnet has a net moment or is an antiferromagnet in 29 of 41, and gave moments to 30 of 43 that have no magnetic order. Its competing phases and elements may have used any of our builds. Put on one zero, their energies agreed within 0.13 meV per atom in nine of ten, but about one magnetic run in fifty ended in another state."}, "notes": ["The moments are spins alone, and a site's is that within a sphere whose radius is about 0.4 of its atom's shortest bond.", "A label such as S1 counts that element's sites, in the structure's order.", "The values with spin–orbit coupling rest on a further run, with no atom moved and the spins started along c. All the others leave it out. A small change in an actinide's spin doesn't show that the coupling matters little.", "The polarisation is averaged over about 0.1 eV.", "Moments that are too large can reverse the polarisation's sign, as they do in iron.", "A partly filled 5f shell has several states in r²SCAN, and a calculation can end in one that is up to 0.1 eV per atom above the lowest, with another gap and another ranking of the magnetic orders.", "The moments on uranium are the spins alone, without the orbital moment, which opposes the spin and is usually as large or larger. The real moments on uranium, and their order, may be quite different, or they may vanish.", "In our tests r²SCAN made most magnetic metals' net moments too large, a few by over half. A weak moment can be several times too large, and even a large one may not be real.", "Without a U, r²SCAN can turn an insulating sulfide or selenide with moments into a metal, as r²SCAN did GaV₄S₈ in our tests, though most such metals had no gap in HSE06 either."], "caution": "Some of these results are doubtful; see the notes after them.", "values": {"magnetic_order": "ferrimagnetic", "kind_of_order_is_decided_in_this_method": false, "net_moment_μB_per_formula_unit": 1.0, "magnetisation_T": 0.1, "site_moments_μB": {"Ni": -0.8, "U": 1.9, "S1": -0.07, "S2": -0.16, "S3": -0.07}, "spin_polarisation_at_fermi_level_percent": 84, "with_spin_orbit": {"sizes_of_spin_moments_μB": {"Ni": 0.76, "U": 1.74, "S": 0.09}, "net_spin_moment_μB_per_formula_unit": 0.9}, "without_it_on_the_same_k_points": {"sizes_of_spin_moments_μB": {"Ni": 0.8, "U": 1.9, "S": 0.1}, "net_spin_moment_μB_per_formula_unit": 1.0}, "list_of_orders": [{"order": "the ground state's order (spins opposed in all of the Ni–U pairs at 3.10 Å, none of the U–U pairs at 4.59 Å, all of the Ni–U pairs at 4.83 Å, all at 5.19 Å, all at 5.70 Å, none of the U–U pairs at 5.90 Å and none at 6.07 Å)", "energy_meV_per_magnetic_atom": 0}, {"order": "spins opposed in all of the Ni–U pairs at 3.10 Å, none of the U–U pairs at 4.59 Å, all of the Ni–U pairs at 4.83 Å, all at 5.19 Å, none at 5.70 Å, none of the U–U pairs at 5.90 Å and all at 6.07 Å", "energy_meV_per_magnetic_atom": 2.3}, {"order": "spins opposed in all of the Ni–U pairs at 3.10 Å, all of the U–U pairs at 4.59 Å, all of the Ni–U pairs at 4.83 Å, none at 5.19 Å, all at 5.70 Å, none of the U–U pairs at 5.90 Å and none at 6.07 Å", "energy_meV_per_magnetic_atom": 5.4}]}, "structure": {"cell": {"a": 7.554, "b": 3.704, "c": 8.179, "beta": 102.17}, "sites": [["Li", "2e", 0.1477, 0.25, 0.146], ["Ni", "2e", 0.591, 0.25, 0.5867], ["U", "2e", 0.6801, 0.25, 0.2338], ["S", "2e", 0.0858, 0.25, 0.8333], ["S", "2e", 0.2857, 0.25, 0.4947], ["S", "2e", 0.5931, 0.25, 0.8642]], "relaxed_in": "r²SCAN", "starting_structure": "a calculated one from the Alexandria database"}, "ground_state": {"method": "r²SCAN", "program": "dft", "energy_above_hull_meV_per_atom": 36}, "notes_on_the_results": {"notes": ["By their coarse meshes of k-points, the list's energies can be several meV off.", "The magnetic order is undecided, since the lowest states are too close to rank with confidence. One of them has opposed spins and no net moment, and the values are for another. Spins are parallel out to 2.55 Å, and opposed in all of the Ni–U pairs at 3.10 Å and in all at 3.32 Å. The pairs that S bridges at over 140° are Ni–S–U at 4.83 Å (142°) and 5.19 Å (168°), all opposed.", "This is the lowest state found from 27 collinear starts. The list's distances and energies, per Ni or U atom, are from rougher runs with fewer k-points, on the structure relaxed from parallel spins. Some spins of a parallel start turned over by themselves, so there is no relaxed parallel state to compare with. The list leaves out further states, from +7.8 up.", "The minority spin has a gap of 1.33 eV, with the Fermi level within 0.05 eV of its lower edge. r²SCAN puts the filled 5f levels of uranium too high and the empty ones too low, which can close a gap, and then makes its magnetic order and spin polarisation unreliable.", "Spin–orbit coupling takes the ground state's density of states at the Fermi level from 0.27 to 0.33 per eV per atom."]}}